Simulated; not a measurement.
{"formula": "VCr2Ru", "space_group": "F-43m", "property": "relaxed structure and formation energy", "method": {"name": "r²SCAN", "program": "dft", "known_error": "On magnetic metals in our tests, it missed measured formation enthalpies by 0.08 eV per atom and volumes by 2% on average. Its competing phases and elements may have used any of our builds. Put on one zero, their energies agreed within 0.13 meV per atom in nine of ten, but about one magnetic run in fifty ended in another state."}, "notes": ["A learned potential took the relaxation's first steps, and DFT finished it. No distortion of lower symmetry was looked for, except any that an order of spins or orbitals brings, so the crystal may be unstable against one.", "The hull is built from a list of measured and predicted phases of these elements, in the same method. Most of those were relaxed by a learned potential and then loosely by DFT, which in a few left the potential's cell as it was.", "In our tests the cohesive energies of 22 transition metals missed by 0.4 eV per atom on average, and a compound carries its elements' errors in proportion.", "The states at the Fermi level are averaged over about 0.1 eV.", "A label such as Cr1 counts that element's sites, in the structure's order.", "The formation energy is relative to bcc V, antiferromagnetic bcc Cr and hcp Ru.", "Our list of phases has no other structure of this formula, so none was compared.", "r²SCAN puts the magnetic metals Cr, Fe and Co too low in energy beside many of their compounds, so one that has been made can seem unstable, most of all where that element is among its competing phases. In our tests, the formation energies of CoSb, Co₂P, Zr₂Co, HfCo₂, FeGe, FeSi and Cr₃Si lay about 0.1 to 0.2 eV per atom above measured ones, but those of Pt's alloys with Cr or Fe (CrPt₃, FePt, FePt₃ and Fe₃Pt) lay about as far below.", "r²SCAN can give a metal moments that are too large, or that the real one lacks, and can choose the wrong order."], "structure": {"cell": {"a": 5.964}, "sites": [["V", "4a", 0, 0, 0], ["Cr", "4b", 0.5, 0.5, 0.5], ["Cr", "4c", 0.25, 0.25, 0.25], ["Ru", "4d", 0.75, 0.75, 0.75]], "relaxed_in": "r²SCAN", "before_relaxation": {"source": "a calculated one from the Open Quantum Materials Database", "space_group": "F-43m", "cell": {"a": 5.853}, "sites": [["V", "4a", 0, 0, 0], ["Cr", "4b", 0.5, 0.5, 0.5], ["Cr", "4c", 0.25, 0.25, 0.25], ["Ru", "4d", 0.75, 0.75, 0.75]]}}, "values": {"formation_energy_eV_per_atom": -0.067, "energy_above_hull_meV_per_atom": 97, "cohesive_energy_eV_per_atom": 4.55, "band_gap_eV": 0.0, "states_at_fermi_level_per_eV_per_atom": 0.87, "unenhanced_sommerfeld_coefficient_mJ_per_K2_per_mol_of_atoms": 2.05, "density_g_per_cm3": 8.02, "volume_Å3_per_atom": 13.26, "magnetic_order": "ferrimagnetic", "kind_of_order_is_decided_in_this_method": true, "net_moment_μB_per_formula_unit": 1.03, "dimensions_of_bonding": 3, "is_polar": false, "nearest_neighbours_Å": {"Cr–Cr": 2.58, "V–Cr": 2.58, "V–Ru": 2.58}, "neighbours": {"V": "10 Cr (4 at 2.58 and 6 at 2.98 Å) and 4 Ru at 2.58 Å", "Cr1": "4 Cr at 2.58 Å, 4 Ru at 2.58 Å and 6 V at 2.98 Å", "Cr2": "4 Cr at 2.58 Å, 4 V at 2.58 Å and 6 Ru at 2.98 Å", "Ru": "4 V at 2.58 Å and 10 Cr (4 at 2.58 and 6 at 2.98 Å)"}, "lowest_mixture_of_other_formulas": [{"formula": "Cr", "share_of_atoms": 0.5}, {"formula": "V5Ru3", "space_group": "Cmmm", "share_of_atoms": 0.25, "formation_energy_eV_per_atom": -0.367, "structure_is_from": "Alexandria"}, {"formula": "V3Ru5", "space_group": "Pbam", "share_of_atoms": 0.25, "formation_energy_eV_per_atom": -0.29, "structure_is_by_analogy": true}], "energy_above_that_mixture_meV_per_atom": 97}, "run_times": {"relaxation_and_ground_state": ["The learned potential PET-OMat, first guess at the structure, which DFT may not use (4 atoms): 8 s on 4 vCPUs (AMD EPYC).", "r²SCAN single point, 7 runs (spin-polarised): from 16 s (4 atoms, 6×6×6 k-mesh) to 81 s (4 atoms, 1,024 k-points, light settings) on 4 vCPUs (AMD EPYC), summing to 5.5 min.", "r²SCAN relaxation, 4 runs (4 atoms): from 8 s (9×9×9 k-mesh, 4 steps) to 16 s (16×16×16 k-mesh, 5 steps) on 4 vCPUs, summing to 46 s.", "r²SCAN relaxation, 3 runs (spin-polarised): from 11 s (4 atoms, 16×16×16 k-mesh, 4 steps) to 18 s (8 atoms, 500 k-points, 9 steps) on 16 vCPUs (AMD EPYC), summing to 45 s.", "r²SCAN single point, 14 runs (light settings): from 5 s (4 atoms, 1,024 k-points) to 41 s (8 atoms, 512 k-points, spin-polarised) on 4 vCPUs, summing to 4.8 min.", "r²SCAN single point, 2 runs (16 atoms, 256 k-points, spin-polarised, light settings): 12 to 18 s each on 16 vCPUs (AMD EPYC).", "r²SCAN single point with band energies (4 atoms, 16×16×16 k-mesh, bands at 145 k-points, spin-polarised): 24 s on 4 vCPUs (Intel Xeon).", "Together these used 66 vCPU-minutes."]}}